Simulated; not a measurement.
{"formula": "Pb2(C2O4)Cl2", "space_group": "C2/m", "property": "Bader charges", "method": {"name": "r²SCAN, with Bader's analysis of the density", "program": "our DFT code", "known_error": "In our tests on over 100 crystals, our DFT code's and VASP's mean charges of an element differed by 0.01 e in the median, and by about 0.3 e at most, in perchlorates, where our DFT code's match a calculation with all the electrons."}, "notes": ["A Bader charge is not an oxidation state: in a salt it's usually smaller, and in an alloy it also counts how the atoms share the space.", "Our own script averages the atoms' charges, and gives any maximum of the density on a bond between two like atoms of a non-metal or metalloid to those atoms.", "The values leave out spin–orbit coupling.", "The remaining notes are on the crystal's structure and ground state.", "The gap in r²SCAN is typically 20 to 30% too narrow, by our tests."], "structure": {"cell": {"a": 5.933, "b": 5.902, "c": 9.474, "beta": 95.64}, "sites": [["Pb", "4i", 0.2332, 0, 0.2758], ["C", "4g", 0, 0.3686, 0], ["O", "8j", 0.057, 0.2708, 0.8914], ["Cl", "4i", 0.2718, 0, 0.6164]], "relaxed_in": "r²SCAN", "starting_structure": "a calculated one from the Materials Project"}, "values": {"mean_charges_e": {"Pb": 1.47, "C": 1.75, "O": -1.26, "Cl": -0.71}, "mean_basin_volumes_Å3": {"Pb": 21.8, "C": 4.6, "O": 13.8, "Cl": 28.5}}, "ground_state": {"method": "r²SCAN", "program": "our DFT code", "energy_above_hull_meV_per_atom": 49, "magnetic_order": "none"}, "run_times": {"this_property": ["Our DFT code, r²SCAN single point with Bader charges (10 atoms, 256 k-points): 16 s on 4 vCPUs (AMD EPYC)."]}}